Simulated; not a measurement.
{"formula": "Dy3SbO3", "space_group": "C2/m", "property": "Bader charges", "method": {"name": "r²SCAN, with Bader's analysis of the density", "program": "our DFT code", "known_error": "In our tests on ten compounds of lanthanides with 4f in the core, our DFT code's charge on the lanthanide was 0.03 to 0.08 e higher than VASP's, and no other element's differed by more."}, "notes": ["Sites are numbered by element in the order of the structure's list, and are given only where an element's atoms differ by 0.05 e or more.", "A Bader charge is not an oxidation state: in a salt it's usually smaller, and in an alloy it also counts how the atoms share the space.", "Our own script averages the atoms' charges, and gives any maximum of the density on a bond between two like atoms of a non-metal or metalloid to those atoms.", "The values leave out spin–orbit coupling.", "The remaining notes are on the crystal's structure and ground state.", "Dy is calculated as trivalent, with its 4f electrons held in the core, so their moment and levels are left out. Its PAW file is pslibrary's, regenerated with an added f projector that was set by agreement with VASP.", "The ground state's values with spin–orbit coupling are our DFT code's without it, plus the changes that VASP finds in r²SCAN, since our DFT code can't add it with our PAW files that hold 4f electrons in the core."], "values": {"mean_charges_e": {"Dy": 2.01, "Sb": -1.71, "O": -1.44}, "charges_of_unlike_sites_e": {"O1": -1.45, "O2": -1.41, "O3": -1.47}, "mean_basin_volumes_Å3": {"Dy": 15.2, "Sb": 38.9, "O": 14.7}}, "structure": {"cell": {"a": 13.045, "b": 3.853, "c": 11.672, "beta": 118.55}, "sites": [["Dy", "4i", 0.1203, 0, 0.4414], ["Dy", "4i", 0.129, 0, 0.9001], ["Dy", "4i", 0.3442, 0, 0.7934], ["Sb", "4i", 0.3802, 0, 0.3189], ["O", "4i", 0.063, 0, 0.195], ["O", "4i", 0.3106, 0, 0.5908], ["O", "4i", 0.3376, 0, 0.9865]], "relaxed_in": "r²SCAN", "starting_structure": "a calculated one from the Materials Project"}, "ground_state": {"method": "r²SCAN", "program": "our DFT code", "energy_above_hull_meV_per_atom": 34, "magnetic_order_without_4f_moments": "none"}, "notes_on_the_results": {"notes": ["The remaining notes are on the crystal's structure and ground state.", "At its size, the gap in r²SCAN is typically 20 to 40% too narrow, by our tests, and can be under half the real one."]}, "run_times": {"this_property": ["Our DFT code, r²SCAN single point with Bader charges (14 atoms, 160 k-points): 33 s on 4 vCPUs (AMD EPYC)."]}}